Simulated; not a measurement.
{"formula": "Tl2Ba2CuO6", "space_group": "Cmce", "property": "altermagnetism and spin splitting", "method": {"name": "r²SCAN+U (U = 3 eV on Cu)", "program": "dft", "known_error": "Its classing of a given order agreed with a second analysis for all 137 antiferromagnets in our tests, and r²SCAN overstated the largest splitting by 40% in the one metal that we set against photoemission (Yang et al., arXiv:2405.12575)."}, "notes": ["These values belong to the calculated collinear order, which may well not be the real one, and another order would have others.", "In the calculated order, spins are opposed in all of the Cu–Cu pairs at 3.89 Å and in none at 5.47 Å. The real crystal's pattern can be another.", "The splittings leave out spin–orbit coupling, and are between each band and the same band of the other spin at its k-point. A mean splitting is over a mesh of 251 k-points that is skewed to keep off the planes where symmetry allows no splitting. Bands are paired in order of energy, which understates a splitting where they cross.", "The remaining notes are on the crystal's structure and ground state.", "In our tests on ten oxides and oxychlorides of divalent Cu, the gap in r²SCAN with a U missed measured ones by 0.4 eV on average, and was from 1.0 too narrow to 0.4 too wide.", "r²SCAN+U can choose the wrong magnetic order, or give one to a crystal that really has none.", "Where Cu is beyond divalent, the gap and the moments can be false: r²SCAN with a U gave both to LaCuO₃, whose films are paramagnetic metals (Wang et al., arXiv:2504.07369, 2025)."], "caution": "Some of these results are doubtful; see the notes after them.", "values": {"is_altermagnet": true, "largest_spin_moment_within_a_sphere_μB": 0.56, "wave_type": "d", "mean_splitting_in_the_top_1_eV_of_filled_states_eV": 0.0, "mean_splitting_in_the_bottom_1_eV_of_empty_states_eV": 0.0, "largest_splitting_in_those_filled_states_eV": 0.003, "is_clearly_below_other_sorts_of_order": false, "best_other_order_less_best_altermagnet_meV_per_magnetic_atom": 0.0}, "structure": {"cell": {"a": 5.471, "b": 23.543, "c": 5.518}, "sites": [["Tl", "8f", 0, 0.2021, 0.0134], ["Ba", "8f", 0, 0.0802, 0.5008], ["Cu", "4a", 0, 0, 0], ["O", "8e", 0.25, 0, 0.25], ["O", "8f", 0, 0.1176, 0.0018], ["O", "8f", 0, 0.212, 0.46]], "relaxed_in": "r²SCAN+U (U = 3 eV on Cu)", "starting_structure": "a measured one from the Crystallography Open Database"}, "ground_state": {"method": "r²SCAN+U", "program": "dft", "energy_above_hull_meV_per_atom": 0, "magnetic_order": "antiferromagnetic"}, "notes_on_the_results": {"notes": ["It is an altermagnet, of d-wave type. No translation or inversion takes one spin's atoms to the other's, but a twofold rotation does. So the two spins' bands are split, with a sign that changes across two surfaces through Γ. Of the orders that were searched, the best that isn't an altermagnet lies within 1 meV per Cu of it, which is too close to rank. That compares the best order of each sort on the structure and k-points of the search's rougher runs, and so leaves out what each gains by relaxing. The two oppose about the same shares of the near pairs of spins, so a list of orders by those shares may show them as one. An order that alternates from cell to cell is no altermagnet. For each of the 5 distinct ways to double the cell, the one that is most like this order was also run, with no atom moved from this order's own relaxed structure. The lowest of those, which alternates across the (010) planes, lies within 1 meV per Cu of it, which is too close to rank. The energy that is given for the best other order counts the lowest of the doubled cells too."]}, "run_times": {"this_property": ["r²SCAN+U single point with band energies (22 atoms, 100 k-points, bands at 125 k-points, spin-polarised): 43 s on 16 vCPUs (AMD EPYC).", "r²SCAN+U single point, 6 runs (spin-polarised): from 23 s (22 atoms, 72 k-points) to 44 s (44 atoms, 36 k-points) on 16 vCPUs (AMD EPYC), summing to 3.3 min.", "Together these used 64 vCPU-minutes."]}}